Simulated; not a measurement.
{"formula": "Zr2O(PO4)2", "space_group": "C2/m", "property": "electric field gradients and quadrupole couplings", "method": {"name": "r²SCAN", "program": "dft", "known_error": "In our tests on 74 crystals, 83 quadrupole couplings of various elements lay typically 10% from the measured ones, and within 25% four times in five, though small ones can be far off."}, "notes": ["The gradients are for atoms at rest. Vzz is the tensor's principal value of largest size. A coupling is the size of eQVzz/h, for the isotope's tabulated quadrupole moment Q (Stone, IAEA, INDC(NDS)-0833, 2021). A site's number counts its element's sites in the structure's order.", "The remaining notes are on the crystal's structure and ground state.", "The gap in r²SCAN is typically 20 to 30% too narrow, by our tests."], "caution": "Some of these results are doubtful; see the notes after them.", "values": {"sites": {"Zr1": {"Vzz_1e21_V_per_m2": 7.75, "asymmetry": 0.83, "isotope": "91Zr", "quadrupole_coupling_size_MHz": 33.0, "highest_NQR_line_MHz": 8.98}, "Zr2": {"Vzz_1e21_V_per_m2": -7.81, "asymmetry": 0.6, "isotope": "91Zr", "quadrupole_coupling_size_MHz": 33.2, "highest_NQR_line_MHz": 9.39}, "P1": {"Vzz_1e21_V_per_m2": -0.81, "asymmetry": 0.87}, "P2": {"Vzz_1e21_V_per_m2": 2.62, "asymmetry": 0.89}, "O1": {"Vzz_1e21_V_per_m2": 8.76, "asymmetry": 0.18, "Vzz_axis": "towards a neighbouring P", "isotope": "17O", "quadrupole_coupling_size_MHz": 5.42, "highest_NQR_line_MHz": 1.62}, "O2": {"Vzz_1e21_V_per_m2": 2.2, "asymmetry": 0.39, "Vzz_axis": "towards a neighbouring Zr", "isotope": "17O", "quadrupole_coupling_size_MHz": 1.36, "highest_NQR_line_MHz": 0.397}, "O3": {"Vzz_1e21_V_per_m2": 8.44, "asymmetry": 0.51, "Vzz_axis": "towards a neighbouring P", "isotope": "17O", "quadrupole_coupling_size_MHz": 5.22, "highest_NQR_line_MHz": 1.5}, "O4": {"Vzz_1e21_V_per_m2": 9.7, "asymmetry": 0.03, "Vzz_axis": "towards a neighbouring P", "isotope": "17O", "quadrupole_coupling_size_MHz": 6.0, "highest_NQR_line_MHz": 1.8}, "O5": {"Vzz_1e21_V_per_m2": 8.25, "asymmetry": 0.5, "Vzz_axis": "towards a neighbouring P", "isotope": "17O", "quadrupole_coupling_size_MHz": 5.1, "highest_NQR_line_MHz": 1.46}, "O6": {"Vzz_1e21_V_per_m2": 9.12, "asymmetry": 0.07, "Vzz_axis": "towards a neighbouring P", "isotope": "17O", "quadrupole_coupling_size_MHz": 5.64, "highest_NQR_line_MHz": 1.69}, "O7": {"Vzz_1e21_V_per_m2": 9.07, "asymmetry": 0.11, "Vzz_axis": "towards a neighbouring P", "isotope": "17O", "quadrupole_coupling_size_MHz": 5.61, "highest_NQR_line_MHz": 1.68}}}, "structure": {"cell": {"a": 13.786, "b": 6.624, "c": 10.148, "beta": 131.63}, "sites": [["Zr", "4i", 0.0569, 0, 0.4021], ["Zr", "4i", 0.3157, 0, 0.8643], ["P", "4i", 0.1702, 0, 0.0422], ["P", "4i", 0.4072, 0, 0.6648], ["O", "4i", 0.0341, 0, 0.8576], ["O", "4i", 0.1138, 0, 0.656], ["O", "4i", 0.2673, 0, 0.5972], ["O", "4i", 0.2727, 0, 0.0243], ["O", "4i", 0.4842, 0, 0.8661], ["O", "8j", 0.0701, 0.3116, 0.3953], ["O", "8j", 0.1851, 0.1892, 0.1409]], "relaxed_in": "r²SCAN", "starting_structure": "a calculated one from the Materials Project"}, "ground_state": {"method": "r²SCAN", "program": "dft", "energy_above_hull_meV_per_atom": 0, "magnetic_order": "none"}, "notes_on_the_results": {"notes": ["By Löwdin's projections, O4's p orbital along the axis of Vzz holds 1.53 electrons, and the two across it 1.78 each on average; O6's p orbital along the axis of Vzz holds 1.55 electrons, and the two across it 1.77 each on average; O7's p orbital along the axis of Vzz holds 1.55 electrons, and the two across it 1.77 each on average. These counts move charge from anions to cations, so they compare only between sites with like neighbours, and to about 0.03 electron. In our tests such counts followed large changes of a gradient, but not always those of about 10%.", "Where the asymmetry is near 1, Vzz's sign and axis say little."]}, "run_times": {"this_property": ["r²SCAN single point with electric field gradients (26 atoms, 108 k-points): 9 s on 16 vCPUs (AMD EPYC).", "r²SCAN single point (26 atoms, 108 k-points): 13 s on 16 vCPUs (AMD EPYC).", "Together these used 5.9 vCPU-minutes."]}}